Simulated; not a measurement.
{"formula": "Cs2VBr5Cl", "space_group": "Fmm2", "property": "band gap", "method": {"name": "HSE06, without phonons or spin–orbit coupling", "program": "dft", "known_error": "In our tests on 44 magnetic insulators of 3d metals, HSE06 missed the measured gap, mostly an edge of absorption, by 0.7 eV on average, and was usually too wide."}, "notes": ["The least direct gap is taken within one spin.", "HSE06 can hold up moments and open a false gap in a compound that is really a metal, as many with one d electron or a mixed valence are.", "Coordinates of k are in the reciprocal axes of the conventional cell.", "The remaining notes are on the crystal's structure and ground state.", "r²SCAN+U+rVV10 can choose the wrong magnetic order, or give one to a crystal that really has none.", "A U can give moments to a compound with one d electron that really has none, as it does the metal SrVO₃, and VO₂, whose ions really pair.", "With a U, an order of the d orbitals can distort a crystal far more than it really does."], "caution": "The crystal's structure or ground state is in some doubt; see the notes after the results.", "values": {"band_gap_eV": 1.62, "gap_type": "between opposite spins", "valence_top_at": "Γ", "conduction_bottom_at": "zone-boundary point k = (0, 1, 0)", "least_direct_gap_eV": 1.77, "least_direct_gap_at": "Γ", "sizes_of_the_largest_moments_within_atomic_spheres_μB": {"V": 0.99}}, "structure": {"cell": {"a": 10.457, "b": 10.623, "c": 10.46}, "sites": [["Cs", "8b", 0.25, 0.25, 0], ["V", "4a", 0, 0, 0.2475], ["Br", "4a", 0, 0, 0.4852], ["Br", "8c", 0, 0.2363, 0.2497], ["Br", "8d", 0.238, 0, 0.2502], ["Cl", "4a", 0, 0, 0.0277]], "relaxed_in": "r²SCAN+U+rVV10 (U = 1 eV on V)", "starting_structure": "a calculated one from the Alexandria database"}, "ground_state": {"method": "r²SCAN+U+rVV10", "program": "dft", "energy_above_hull_meV_per_atom": 8, "band_gap_eV": 0.73, "magnetic_order": "ferromagnetic", "kind_of_order_is_decided_in_this_method": false}, "notes_on_the_results": {"notes": ["The valence top is in the minority spin, and the conduction bottom in the other.", "The remaining notes are on the crystal's structure and ground state.", "The crystal's relaxation began in space group I4mm with 9 atoms in the primitive cell, and didn't keep that symmetry.", "The magnetic order is undecided, since the lowest states are too close to rank with confidence. The spins lie 7.4 Å or more apart and hardly couple, so they would be paramagnetic at all but the lowest temperatures.", "The gap depends on the order: in r²SCAN+U+rVV10 and on the same k-points, another state, with opposed spins and no net moment, has a gap that is 0.14 eV wider."]}, "run_times": {"this_property": ["HSE06 single point with band energies (9 atoms, 3×3×3 k-mesh, bands at 5 k-points, spin-polarised): 39 s on 16 vCPUs (AMD EPYC)."]}}